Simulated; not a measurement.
{"title": "Co-reactant's ligand exchange, on hydroxylated bixbyite In₂O₃(111), with 3.4 bridging OH per nm²: first SnBr₄ binds at O–H and loses Br as HBr; and in this step H₂O replaces the grafted group's Br with OH, releasing HBr", "sort": "co-reactant's ligand exchange", "process": "Steps of this sort occur in a co-reactant's half-cycle of atomic layer deposition. These molecules and this surface are one of many combinations that were calculated for comparison, and need not be a working process.", "equation": "O–SnBr₃* + H₂O → O–SnBr₂(OH)* + HBr", "notation": "A star marks what is bound to the surface. The atoms before a grafted atom count the surface's hydrogens that its ligands have taken, and it may be bonded to more.", "surface": "hydroxylated bixbyite In₂O₃(111), with 3.4 bridging OH per nm², carrying the product of O–H* + SnBr₄ → O–SnBr₃* + HBr. Its Sn atom is bonded to one O and one OH of the face's own", "molecules": ["SnBr₄, tin tetrabromide", "H₂O, water", "HBr, hydrogen bromide"], "series": [{"series": "on several surfaces: first SnBr₄ binds at X–H and loses Br as HBr; and in this step H₂O replaces the grafted group's Br with OH, releasing HBr", "what_changes": "the surface", "here": "hydroxylated bixbyite In₂O₃(111), with 3.4 bridging OH per nm²"}, {"series": "on hydroxylated bixbyite In₂O₃(111), with 3.4 bridging OH per nm²: first SnL₄ binds at O–H and loses L as HL; and in this step H₂O replaces the grafted group's L with OH, releasing HL", "what_changes": "the ligand L", "here": "Br"}], "method": {"slab": "The slab was cut from the bulk crystal, with 3 trilayers, of which the lowest is held. Water was split on it, at places that were sought with the learned potential PET-MAD and ranked in r²SCAN+rVV10. Its back has the same ending, which is held too. The cell has r²SCAN+rVV10's own lattice constants. For this record DFT relaxed all but the 49 held atoms of the slab's 141 (In₄₈SnH₁₁O₇₈Br₃), in a periodic cell of 14.32 by 14.32 Å at 120° (1.78 nm²) that is 27.5 Å high.", "dft": "Plane-wave PAW DFT in our DFT code, with a cutoff of 540 eV (around which the plane waves fade out), the Γ point alone, Gaussian smearing of 0.01 eV and a dipole correction. Each gas is one molecule in a box, at the same cutoff. Structures were converged on r²SCAN+rVV10's own forces, to 0.03 eV/Å unless a doubt says otherwise, by our optimiser, in which a learned potential only chooses the next point. Each energy is then a single point with a search for lower electronic states, magnetic ones included. The values in HSE06-D3(BJ), rev-vdW-DF2, RPBE and ωB97M-V are such single points on r²SCAN+rVV10's structures, and not those methods' own minima or saddles. RPBE has no dispersion term, so can put a state that dispersion binds, as it does a large adsorbed molecule, far too high.", "search": "Paths were searched with the potential PET-MAD (PET-MAD-S 1.6, learned from r²SCAN without spin), with D3(BJ) added. From 8 choices of reacting atoms it relaxed 215 poses with the bonds half made, tried to climb from 34 of them to saddles, and drove the bonds from 20 other starts, and found 22 paths, repeats included. The choices were of these sorts: at the grafted Sn, with the molecule's hydrogen going straight to the Br; at the grafted Sn, with the molecule's proton passed on by an OH bonded to three In; at the grafted Sn, with the molecule's proton passed on by an OH bonded to one In and one Sn; at the grafted Sn, with the molecule's proton passed on by an OH bonded to two In. A second learned potential made 150 further searches for saddles and relaxed 200 poses of the adsorbed gas. The path that is given began as the second potential's proposal. 5 of the lowest paths were then tried in DFT. The record gives one that runs downhill from the gas if there is one, and otherwise the lowest, preferring those without side reactions. Each saddle has a negative curvature in DFT, and was followed down on both sides. A lower path, or another reaction altogether, may exist. Any barrier between the gas and the path's start wasn't searched for in DFT.", "zero_point_terms": "They are harmonic, from the vibrations of 10 atoms at and around the reacting bonds, with all the others held. Each is for r²SCAN+rVV10's own states, and needn't suit a method whose value is between others.", "warnings": "The optimiser's points go through the program's interface for dynamics, which can warn of a trajectory's energy whenever the search jumps to an unrelated structure. A real change of electronic state at a given structure shows against its single point, and is then listed as a doubt."}, "known_errors": ["This sort of step missed our check against measurements. Against 4 measured apparent activation energies, of silanes with silica's OH and of water with Al–CH₃, with zero-point terms added, r²SCAN+rVV10 was off by 0.27 eV on average (31% of their mean size), and too low in 2. On the same structures the error was 0.26 eV (30%) in HSE06-D3(BJ), 0.28 eV (33%) in rev-vdW-DF2, 0.48 eV (56%) in RPBE. Of 5 differences over 0.3 eV between those cases, r²SCAN+rVV10 had the right sign in 3, and was off by 0.45 eV (55%) on average. One reference was measured in supercritical CO₂, and one is our slope through two measured rates. No barrier of a metal precursor, or on a nitride, was checked. As a rough test of energies, one molecule's ligand exchanges in r²SCAN+rVV10 released this share of a whole cycle's measured heat, which includes the film's condensation: 72% for Al₂O₃.", "In 97 random steps of this kind, searched with one potential, a second search with twice the tries found a path more than 0.1 eV lower, or one with no barrier, in 16, where barriers averaged 0.9 eV. Three slower ones hadn't ended, and neither search can find a mechanism that wasn't among its routes.", "On our structures, mostly of non-metals, VASP's single points repeated 133 of r²SCAN+rVV10's barriers to 0.008 eV on average (1% of their mean size), and 159 reaction energies to 0.012 eV (1%). A finer k-mesh moved such values by under 0.01 eV on average (under 1%), and by 0.17 eV at most.", "Energies are electronic ones, extrapolated to no smearing, with no zero-point, thermal or entropy terms and no spin–orbit coupling. They hold for this slab and coverage, and the slab's size wasn't varied for this case."], "doubts": ["Some of these results are doubtful; see the notes after them."], "reacting_bonds": {"site_and_mechanism": "at the grafted Sn, with the molecule's hydrogen going straight to the Br", "bonds_to_form": ["H143–Br139", "Sn138–O142"], "bonds_to_break": ["O142–H143"], "bonds_free_to_break_or_stay": ["Sn138–Br139"]}, "outcome": "One saddle was found on the path. The path's largest rise is from the adsorbed complex to the products apart.", "values": [{"quantity": "barrier", "definition": "The energy of the saddle less that of the adsorbed complex. The path itself starts 0.52 eV above the latter, and no barrier between those two was calculated.", "eV": {"r²SCAN+rVV10": 1.53, "HSE06-D3(BJ)": 1.57, "rev-vdW-DF2": 1.43, "RPBE": 1.32, "ωB97M-V": 1.5}, "agreement": "The slab's 4 methods with dispersion span 0.14 eV, or 9% of r²SCAN+rVV10's value.", "zero_point_term_to_add_eV": {"r²SCAN+rVV10": -0.16}}, {"quantity": "saddle's energy from the gas", "definition": "The energy of the saddle less that of the reactants apart. It's negative where the saddle lies below the gas's level.", "eV": {"r²SCAN+rVV10": 0.42, "HSE06-D3(BJ)": 0.54, "rev-vdW-DF2": 0.49, "RPBE": 0.87, "ωB97M-V": 0.44}, "agreement": "The slab's 4 methods with dispersion agree on the sign, and span 0.12 eV, or 29% of r²SCAN+rVV10's value. RPBE, without dispersion, has the same sign as r²SCAN+rVV10.", "zero_point_term_to_add_eV": {"r²SCAN+rVV10": -0.04}}, {"quantity": "reverse barrier", "definition": "The energy of the saddle less that of the path's end.", "eV": {"r²SCAN+rVV10": 0.08, "HSE06-D3(BJ)": 0.08, "rev-vdW-DF2": 0.09, "RPBE": 0.13, "ωB97M-V": 0.02}, "agreement": "The slab's 4 methods with dispersion span 0.07 eV.", "zero_point_term_to_add_eV": {"r²SCAN+rVV10": -0.01}}, {"quantity": "largest rise", "definition": "Each method's own largest rise from one state to a later one, between the reactants and the products, among the states that it calculated. In r²SCAN+rVV10 it's from the adsorbed complex to the products apart.", "eV": {"r²SCAN+rVV10": 1.8, "HSE06-D3(BJ)": 1.86, "rev-vdW-DF2": 1.61, "RPBE": 1.32, "ωB97M-V": 1.77}, "agreement": "The slab's 4 methods with dispersion span 0.25 eV, or 14% of r²SCAN+rVV10's value.", "zero_point_term_to_add_eV": {"r²SCAN+rVV10": -0.17}}, {"quantity": "adsorption energy", "definition": "The energy of the adsorbed complex less that of the reactants apart. It's negative where the gas binds, before it reacts. Only places near the reacting sites were searched.", "eV": {"r²SCAN+rVV10": -1.11, "HSE06-D3(BJ)": -1.02, "rev-vdW-DF2": -0.94, "RPBE": -0.45, "ωB97M-V": -1.06}, "agreement": "The slab's 4 methods with dispersion agree on the sign, and span 0.17 eV, or 15% of r²SCAN+rVV10's value. RPBE, without dispersion, has the same sign as r²SCAN+rVV10.", "zero_point_term_to_add_eV": {"r²SCAN+rVV10": 0.11}}, {"quantity": "reaction energy", "definition": "The energy of the products apart less that of the reactants apart. It's negative where the step releases energy. The surface after was relaxed from this path's end, and may not be in its lowest form.", "eV": {"r²SCAN+rVV10": 0.69, "HSE06-D3(BJ)": 0.83, "rev-vdW-DF2": 0.67, "RPBE": 0.65, "ωB97M-V": 0.71}, "agreement": "The slab's 4 methods with dispersion agree on the sign, and span 0.16 eV, or 23% of r²SCAN+rVV10's value. RPBE, without dispersion, has the same sign as r²SCAN+rVV10.", "zero_point_term_to_add_eV": {"r²SCAN+rVV10": -0.05}}, {"quantity": "reaction energy before anything leaves", "definition": "The energy of the path's end less that of the reactants apart.", "eV": {"r²SCAN+rVV10": 0.34, "HSE06-D3(BJ)": 0.46, "rev-vdW-DF2": 0.41, "RPBE": 0.74, "ωB97M-V": 0.42}, "agreement": "The slab's 4 methods with dispersion agree on the sign, and span 0.12 eV, or 35% of r²SCAN+rVV10's value. RPBE, without dispersion, has the same sign as r²SCAN+rVV10.", "zero_point_term_to_add_eV": {"r²SCAN+rVV10": -0.03}}, {"quantity": "desorption energy of what leaves", "definition": "The energy of the products apart less that of the path's end. It includes the surface's relaxation afterwards, and no barrier to it was searched for.", "eV": {"r²SCAN+rVV10": 0.35, "HSE06-D3(BJ)": 0.38, "rev-vdW-DF2": 0.27, "RPBE": -0.09, "ωB97M-V": 0.29}, "agreement": "The slab's 4 methods with dispersion agree on the sign, and span 0.11 eV, or 31% of r²SCAN+rVV10's value. RPBE, without dispersion, has the opposite sign to r²SCAN+rVV10.", "zero_point_term_to_add_eV": {"r²SCAN+rVV10": -0.03}}], "rate_constants": {"about": "log₁₀ of rates in s⁻¹ over one saddle at one site, by harmonic transition-state theory. Each takes its method's energies, and r²SCAN+rVV10's quantum vibrations of the atoms that the zero-point terms cover, with those under 50 cm⁻¹ raised to that. The spread is that of the methods with dispersion. It isn't the whole error, since tunnelling, other paths, anharmonic motion and the other atoms' entropy are left out. None is given where a barrier is too low for the theory, or from a molecule that the method binds by under 3kT. They haven't been checked against measurements, and aren't rates of growth or etching.", "tables": [{"of": "From the gas over the saddle. It's for a free site and an ideal gas at 1 Torr, and holds while adsorbed molecules mostly desorb again. None is given where they would mostly fill the site. The products lie above this saddle, so the whole step can be far slower.", "rates": [{"celsius": 200, "log10_per_second": {"r²SCAN+rVV10": null, "HSE06-D3(BJ)": -2.4, "rev-vdW-DF2": -1.9, "RPBE": -5.8, "ωB97M-V": -1.3}}, {"celsius": 300, "log10_per_second": {"r²SCAN+rVV10": -0.3, "HSE06-D3(BJ)": -1.4, "rev-vdW-DF2": -1.0, "RPBE": -4.3, "ωB97M-V": -0.5}, "spread_in_decades": 1.1}, {"celsius": 400, "log10_per_second": {"r²SCAN+rVV10": 0.2, "HSE06-D3(BJ)": -0.7, "rev-vdW-DF2": -0.3, "RPBE": -3.1, "ωB97M-V": 0.1}, "spread_in_decades": 0.9}]}, {"of": "From the adsorbed complex over the saddle. The molecule can desorb instead, so this doesn't rank gases by how readily they react. The products lie above this saddle, so the whole step can be far slower.", "rates": [{"celsius": 100, "log10_per_second": {"r²SCAN+rVV10": -5.3, "HSE06-D3(BJ)": -5.8, "rev-vdW-DF2": -4.0, "RPBE": -2.4, "ωB97M-V": -4.9}, "spread_in_decades": 1.8}, {"celsius": 200, "log10_per_second": {"r²SCAN+rVV10": -1.3, "HSE06-D3(BJ)": -1.6, "rev-vdW-DF2": -0.2, "RPBE": 1.0, "ωB97M-V": -0.9}, "spread_in_decades": 1.4}, {"celsius": 300, "log10_per_second": {"r²SCAN+rVV10": 1.4, "HSE06-D3(BJ)": 1.1, "rev-vdW-DF2": 2.2, "RPBE": 3.3, "ωB97M-V": 1.7}, "spread_in_decades": 1.1}, {"celsius": 400, "log10_per_second": {"r²SCAN+rVV10": 3.3, "HSE06-D3(BJ)": 3.0, "rev-vdW-DF2": 4.0, "RPBE": 4.9, "ωB97M-V": 3.5}, "spread_in_decades": 1.0}]}, {"of": "Backwards from the path's end over the saddle. The molecule can desorb instead, so this doesn't rank gases by how readily they react.", "rates": [{"celsius": 100, "log10_per_second": {"r²SCAN+rVV10": 11.8, "HSE06-D3(BJ)": 11.8, "rev-vdW-DF2": 11.7, "RPBE": null, "ωB97M-V": null}}, {"celsius": 200, "log10_per_second": {"r²SCAN+rVV10": 12.1, "HSE06-D3(BJ)": 12.0, "rev-vdW-DF2": 12.0, "RPBE": null, "ωB97M-V": null}}]}]}, "notes": ["A separate search over sites and conformers found no product of this equation alone that lies more than 0.05 eV below this path's."], "states": {"about": "All of these are r²SCAN+rVV10's, unless a key names another method. An atom's number is its place in the cell, and a bonded neighbour is any atom within about 1.3 times the sum of the covalent radii, which at a saddle can be a mere contact. Energies count from the surface before the step, with any arriving gas far away. An imaginary wavenumber is from DFT's curvature along a direction that the optimiser's model gave, so its size is a lower limit. Stiff vibrations are the harmonic ones above 1300 cm⁻¹, of the atoms around the reacting bonds alone. A slab's gap and edges are those of the whole thin slab at its k-points, surface states and underside included, so they aren't the material's own. Where a molecule has no bound empty level, its LUMO is a state of its box. The dipole is the whole cell's, and is positive where its positive end is on top.", "in_order": [{"state": "the surface before the step", "is": "a minimum", "lengths_Å": {"Sn138–Br139": 2.53}, "stiff_vibrations_per_cm": [3751], "bonded_neighbours_Å": {"Sn138": "O128 1.99, O130 2.13, Br140 2.47, Br139 2.53, Br141 2.58", "Br139": "Sn138 2.53"}, "bader_charges_e": {"Sn138": 2.06, "Br139": -0.52}, "gap_eV": {"r²SCAN+rVV10": 1.7, "HSE06-D3(BJ)": 2.67}, "band_edges_from_the_vacuum_eV": {"r²SCAN+rVV10": {"highest_filled": -6.7, "lowest_empty": -5.0}, "HSE06-D3(BJ)": {"highest_filled": -7.4, "lowest_empty": -4.72}}, "dipole_e_Å": -0.99}, {"state": "the arriving gas", "is": "a molecule of H₂O", "lengths_Å": {"O142–H143": 0.96}, "stiff_vibrations_per_cm": [1642, 3811, 3913], "bonded_neighbours_Å": {"O142": "H143 0.96, H144 0.96", "H143": "O142 0.96"}, "bader_charges_e": {"O142": -1.13, "H143": 0.57}, "homo_lumo_gap_eV": {"r²SCAN+rVV10": 7.22, "HSE06-D3(BJ)": 7.97}}, {"state": "the adsorbed complex", "is": "a minimum off the path, the lowest that was found with the gas whole, which may lie at another site", "energy_eV": -1.11, "lengths_Å": {"O142–H143": 0.99, "O142–In109": 2.28, "H143–O130": 1.68}, "stiff_vibrations_per_cm": [1657, 3168, 3603, 3824], "bonded_neighbours_Å": {"In109": "O118 2.11, O95 2.15, O84 2.18, O122 2.20, O142 2.28, O99 2.30", "O130": "H134 0.98, Sn138 2.15, In115 2.26", "O142": "H144 0.96, H143 0.99, In109 2.28", "H143": "O142 0.99"}, "bader_charges_e": {"In109": 1.97, "O130": -1.26, "O142": -1.22, "H143": 0.65, "sum over the atoms from the gas": 0.03}, "gap_eV": {"r²SCAN+rVV10": 1.74, "HSE06-D3(BJ)": 2.71}, "dipole_e_Å": -0.72, "other_bonds_since_the_reactants": "In109–O142 formed"}, {"state": "the path's start", "is": "a minimum", "energy_eV": -0.6, "lengths_Å": {"H143–Br139": 3.68, "Sn138–O142": 2.33, "O142–H143": 0.97, "Sn138–Br139": 2.57}, "other_bonds_since_the_reactants": "In104–Br140 formed"}, {"state": "the saddle", "is": "a saddle", "energy_eV": 0.42, "lengths_Å": {"H143–Br139": 1.43, "Sn138–O142": 2.01, "O142–H143": 2.31, "Sn138–Br139": 4.86}, "angles_deg": {"O142–H143–Br139": 152, "Sn138–Br139–H143": 20, "H143–O142–Sn138": 110, "Br139–Sn138–O142": 42}, "imaginary_wavenumber_per_cm": 70, "stiff_vibrations_per_cm": [2481, 3702, 3814], "bonded_neighbours_Å": {"Sn138": "O128 1.98, O142 2.01, O130 2.10, Br140 2.48, Br141 2.58", "Br139": "H143 1.43", "O142": "H144 0.96, Sn138 2.01", "H143": "Br139 1.43"}, "bader_charges_e": {"Sn138": 2.21, "Br139": -0.17, "O142": -1.21, "H143": 0.17}, "gap_eV": {"r²SCAN+rVV10": 1.7, "HSE06-D3(BJ)": 2.68}, "dipole_e_Å": -0.74}, {"state": "the path's end", "is": "a minimum", "energy_eV": 0.34, "lengths_Å": {"H143–Br139": 1.46, "Sn138–O142": 1.98, "O142–H143": 3.07, "Sn138–Br139": 4.81}, "stiff_vibrations_per_cm": [2162, 3704, 3798], "bonded_neighbours_Å": {"Sn138": "O128 1.98, O142 1.98, O130 2.09, Br140 2.47, Br141 2.63", "Br139": "H143 1.46", "O142": "H144 0.96, Sn138 1.98", "H143": "Br139 1.46"}, "bader_charges_e": {"Sn138": 2.23, "Br139": -0.24, "O142": -1.21, "H143": 0.19}, "gap_eV": {"r²SCAN+rVV10": 1.71, "HSE06-D3(BJ)": 2.69}, "dipole_e_Å": -0.85}, {"state": "the surface after the step", "is": "a minimum", "lengths_Å": {"Sn138–O142": 2.0}, "stiff_vibrations_per_cm": [3709, 3788], "bonded_neighbours_Å": {"Sn138": "O128 1.98, O142 2.00, O130 2.10, Br140 2.48, Br141 2.60", "O142": "H144 0.96, Sn138 2.00"}, "bader_charges_e": {"Sn138": 2.22, "O142": -1.21}, "gap_eV": {"r²SCAN+rVV10": 1.7, "HSE06-D3(BJ)": 2.68}, "band_edges_from_the_vacuum_eV": {"r²SCAN+rVV10": {"highest_filled": -6.53, "lowest_empty": -4.83}, "HSE06-D3(BJ)": {"highest_filled": -7.23, "lowest_empty": -4.55}}, "dipole_e_Å": -0.83}, {"state": "the leaving gas", "is": "a molecule of HBr", "lengths_Å": {"H143–Br139": 1.42}, "stiff_vibrations_per_cm": [2636], "bonded_neighbours_Å": {"Br139": "H143 1.42", "H143": "Br139 1.42"}, "bader_charges_e": {"Br139": -0.13, "H143": 0.13}, "homo_lumo_gap_eV": {"r²SCAN+rVV10": 6.8, "HSE06-D3(BJ)": 7.32}}]}, "structures": {"about": "Positions in Å of the reacting groups and the atoms that hold them, with the vacuum along +z. The slab is periodic in its plane, so two bonded atoms may be printed a cell apart. The minima and saddles are r²SCAN+rVV10's.", "the path's start": "O128 5.49 11.31 15.38; O130 3.45 12.76 16.58; Sn138 4.74 11.32 17.23; Br139 6.42 12.95 18.28; Br140 2.32 9.98 16.77; Br141 5.68 9.25 18.27; O142 3.54 11.58 19.21; H143 3.81 10.84 19.77; H144 2.63 11.39 18.93", "the saddle": "O128 5.61 11.34 15.34; O130 3.44 12.44 16.51; Sn138 5.15 11.48 17.26; Br139 9.32 13.89 17.95; Br140 3.66 9.72 18.19; Br141 7.33 10.44 18.19; O142 5.72 13.29 17.90; H143 8.02 13.35 18.21; H144 5.85 13.32 18.86", "the path's end": "O128 5.61 11.34 15.35; O130 3.41 12.44 16.50; Sn138 5.14 11.54 17.26; Br139 9.32 13.72 18.17; Br140 3.76 9.73 18.24; Br141 7.37 10.57 18.26; O142 5.65 13.37 17.83; H143 8.54 12.51 18.38; H144 6.28 13.36 18.56"}, "notes_on_the_results": {"doubts": ["The path's start lies 0.52 eV above the adsorbed complex. No path up to it was converged, so a higher saddle may lie there. Or a much easier way may start from that complex.", "Another proposed path, which might be lower, came to nothing in DFT. It reacted in another way first.", "In the adsorbed complex, from which the barrier counts, the gas is bonded to In109 and not to the reacting site. It binds there by 1.11 eV in r²SCAN+rVV10, so much of that value may be its release, and not the reaction's own barrier."]}, "run_times": ["search for the lowest product with the learned potential PET-MAD and D3(BJ), 2 runs (143 to 144 atoms): 505 to 769 s each on 16 vCPUs (AMD EPYC).", "first guesses at the step's saddles with the learned potential PET-MAD and D3(BJ), 2 runs (143 to 144 atoms): 397 to 458 s each on 16 vCPUs (Intel Xeon).", "relaxations with a learned potential, and not DFT, 3 runs (141 to 144 atoms): 33 to 55 s each on one shared H100.", "checks of the proposed structures with the learned potential PET-MAD and D3(BJ), 3 runs (143 to 144 atoms): 33 to 313 s each on 8 vCPUs (Intel Xeon).", "r²SCAN+rVV10 relaxation in our DFT code, with the learned potential PET-MAD choosing the steps, 14 runs (138 to 144 atoms): 48 to 295 s each on 16 vCPUs (AMD EPYC, Intel Xeon).", "r²SCAN+rVV10 single point in our DFT code, with a search for lower electronic states, 17 runs (138 to 144 atoms): 71 to 299 s each on 16 vCPUs (AMD EPYC, Intel Xeon, Intel Xeon 6975P-C).", "r²SCAN+rVV10 relaxation of a molecule in our DFT code, with the learned potential PET-MAD choosing the steps, 3 runs (2 to 5 atoms): 11 to 16 s each on 8 vCPUs (AMD EPYC).", "r²SCAN+rVV10 single point of a molecule in our DFT code, with a search for lower electronic states, 3 runs (2 to 5 atoms): 15 to 21 s each on 8 vCPUs (AMD EPYC).", "search for the step's paths with the learned potential PET-MAD and D3(BJ) (144 atoms): 6,415 s on 16 vCPUs (Intel Xeon).", "searches for saddles and their ends with a learned potential, and not DFT, 3 runs (144 atoms): 9 to 370 s each on one shared H100.", "turning groups about their bonds, with no energies: 4 s on 4 vCPUs (AMD EPYC).", "r²SCAN+rVV10 search for saddles and their ends in our DFT code, with the learned potential PET-MAD choosing the steps (144 atoms): 7,468 s on 16 vCPUs (AMD EPYC).", "rev-vdW-DF2 single point of a molecule in our DFT code, with a search for lower electronic states, 2 runs (2 to 3 atoms): 11 to 13 s each on 8 vCPUs (AMD EPYC).", "RPBE single point of a molecule in our DFT code, with a search for lower electronic states, 2 runs (2 to 3 atoms): 6 to 7 s each on 8 vCPUs (AMD EPYC).", "HSE06-D3(BJ) single point of a molecule in our DFT code, with a search for lower electronic states, 2 runs (2 to 3 atoms): 12 to 13 s each on 8 vCPUs (AMD EPYC).", "ωB97M-V single point of a molecule in our DFT code, with a search for lower electronic states, 2 runs (2 to 3 atoms): 34 s each on 8 vCPUs (AMD EPYC).", "rev-vdW-DF2 single point in our DFT code, with a search for lower electronic states (141 atoms): 93 s on 16 vCPUs (AMD EPYC).", "RPBE single point in our DFT code, with a search for lower electronic states (141 atoms): 155 s on 16 vCPUs (Intel Xeon).", "HSE06-D3(BJ) single point in our DFT code, with a search for lower electronic states (141 atoms): 28 s on one H100.", "ωB97M-V single point in our DFT code, with a search for lower electronic states (141 atoms): 39 s on one H100.", "rev-vdW-DF2 single points on 4 structures in our DFT code, with a search for lower electronic states (144 atoms): 451 s on 16 vCPUs (Intel Xeon).", "RPBE single points on 4 structures in our DFT code, with a search for lower electronic states (144 atoms): 887 s on 16 vCPUs (Intel Xeon).", "HSE06-D3(BJ) single points on 4 structures in our DFT code, with a search for lower electronic states (144 atoms): 78 s on one H100.", "ωB97M-V single points on 4 structures in our DFT code, with a search for lower electronic states (144 atoms): 154 s on one H100.", "r²SCAN+rVV10 force constants by finite differences in our DFT code, 5 runs (141 to 144 atoms): 437 to 1,669 s each on 16 vCPUs (AMD EPYC, Intel Xeon).", "r²SCAN+rVV10 force constants by finite differences in our DFT code, 2 runs (2 to 3 atoms): 27 to 35 s each on 8 vCPUs (AMD EPYC)."]}